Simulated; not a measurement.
{"formula": "RhSBr", "space_group": "F-43m", "property": "spin–orbit splittings at the band edges", "method": {"name": "r²SCAN with spin–orbit coupling", "program": "dft", "known_error": "In our tests on 11 semiconductors with no atom heavier than tellurium, r²SCAN's split-off energies were typically 5% under the measured ones (in Carrier and Wei, arXiv:cond-mat/0403409), while its gaps are usually too narrow, and its spin splittings have had only one test against measurement (Sakano et al., arXiv:1205.3005)."}, "notes": ["The bands, and so the gap, were made self-consistent with spin–orbit coupling, with no atom moved.", "The remaining notes are on the crystal's structure and ground state.", "In our tests on compounds of Rh, Ir, Pd, Pt or Au with oxygen or a halogen, the gap in r²SCAN was typically 30 to 50% narrower than HSE06's, which may itself be too wide."], "values": {"r²SCAN_gap_without_the_coupling_eV": 1.13, "r²SCAN_gap_with_the_coupling_eV": 1.07, "valence_top_at": "X", "conduction_bottom_at": "X", "valence_spin_splitting_meV": 0, "valence_spin_splitting_coefficient_α_eV_Å": "under 0.05", "conduction_spin_splitting_meV": 0, "conduction_spin_splitting_coefficient_α_eV_Å": "under 0.05"}, "structure": {"cell": {"a": 10.32}, "sites": [["Rh", "16e", 0.1175, 0.1175, 0.1175], ["S", "16e", 0.8958, 0.8958, 0.8958], ["Br", "16e", 0.3718, 0.3718, 0.3718]], "relaxed_in": "r²SCAN", "starting_structure": "a guess, made by putting other elements into another crystal's structure, and relaxing or resizing it with learned potentials"}, "ground_state": {"method": "r²SCAN", "program": "dft", "energy_above_hull_meV_per_atom": 2, "magnetic_order": "none"}, "notes_on_the_results": {"notes": ["Without the coupling, the valence edge at X has three levels within 77 meV. With it, the second pair of levels there lies 83 meV lower than the first, and the third 131 meV lower. The closest fit to one threefold level has a split-off energy of 92 meV, with the reverse of the coupling's sign in p orbitals. That doesn't count as a value, since without the coupling another level lies only 240 meV beyond them, and may be among those pairs.", "Without the coupling, the conduction edge isn't a threefold level that lies clear of the other bands, so it gets no split-off energy.", "Spins at the valence edge: the band's two branches lie within 1 meV of each other. Near X they have no splitting that is linear in k, or one with a coefficient under 0.05 eV Å. The fit gives about 0.038, which is too small to be resolved here.", "Spins at the conduction edge: the band's two branches lie within 1 meV of each other. Near X they have no splitting that is linear in k, or one with a coefficient under 0.05 eV Å. The fit gives about 0.026, which is too small to be resolved here."]}, "run_times": {"this_property": ["r²SCAN+SOC single point with band energies (12 atoms, 4×4×4 k-mesh, with a search for the band edges over many further k-points): 18 s on 16 vCPUs (Intel Xeon)."]}}